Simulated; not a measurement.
{"film": "amorphous Y₂O₃", "guest": "Co", "charge": "+1", "method": "Plane-wave PAW DFT in our DFT code, at Γ, in fixed periodic cells with one added atom of the guest. Many starts were proposed by a learned potential, and r²SCAN found every structure here, with a cutoff of 330 eV, coarse grids and a held total spin. Energies are single points at those structures, with a free spin and the program's search for lower electronic states, in r²SCAN, r²SCAN+rVV10 and PBEsol at 570 eV, and in HSE06 and DD-PBE0 at 510 eV. (The cutoffs are smooth, and the program's warnings quote their upper ends, 10% higher.) Another method may prefer another site, spin or path than r²SCAN's. DD-PBE0 is PBE0 with 1/ε∞ of exact exchange, here 0.26. A full shell with a wide gap was tested for a magnetic state only in r²SCAN. There is no spin–orbit coupling, and no thermal or zero-point term. A cell's highest filled and lowest empty Kohn–Sham levels are given where they lie at the guest, shifted for its images, which can put them outside the gap.", "cells": "The film is modelled by 6 periodic cells, with no surface, which were chosen from 12 for a low energy and a wide gap. First the learned potential PET-MAD-S 1.6 quenched them from the melt at a median rate of about 600 K/ps, with springs to keep hot anions from pairing. r²SCAN, in an earlier build of our DFT code, then aged each by keeping whichever of over 100 local disturbances lowered it, and r²SCAN+rVV10 relaxed it to zero stress. This record uses 1 of them. Cell 1 is left out, as its film partly crystallised during the searches.", "check_against_measurements": "This film and charge haven't been checked. In the method's main check, which it missed, singly charged ions' barriers in SiO₂ and As₂Se₃ were about a quarter too low. Six looser comparisons were from 56% too low to 31% too high, and four disputed or doubtful measurements were missed by factors of 2 to 9.", "known_errors": "Cells' barriers scatter by a median 21% of their mean. A missed chain leaves a barrier too high, and a missed site too low. Searched twice as hard from another seed, 11 barriers under 2.8 eV moved by a mean of 7% (37% at worst). Higher ones are usually too high: 11 moved by a mean of 12% (39% at worst), mostly downwards. The RPA, at r²SCAN's structures, differed from 113 full shells' barriers by a mean of 4%, and VASP's r²SCAN from 14 barriers by 1%. In cells four times as large, 9 barriers at charge +1 moved by a mean of 1.4%, and 3 other saddles weren't found again. Real films have rarer and deeper traps, and other defects, than a few small cells do.", "film_alone": {"atoms_in_a_cell": {"O": 63, "Y": 42}, "density_g_per_cm3": 5.19, "r²SCAN_permittivity_at_Γ_as_a_median_of_three_cells": {"static": 17.87, "optical": 3.85}, "gap_at_Γ_eV": {"r²SCAN": 4.22, "r²SCAN+rVV10": 4.15, "PBEsol": 3.64, "HSE06": 5.21, "DD-PBE0": 6.03}}, "definitions": "A cell's barrier is the highest top on the lowest chain of hops found that takes the guest from its lowest site to a site at least 10 Å away, and counts from the lowest site. The search, in r²SCAN, pulled the guest from the low sites in many directions, ran elastic bands between some of them, converged the saddles that mattered, and relaxed to both sides of each. The other methods were run only at the first site and r²SCAN's one or two highest tops, so they can miss their own highest. It's that atom's own barrier, with no field and no other defect. The charge is the whole cell's, and the barrier has no correction for its images. The film's strain energy is that of its atoms as they stand, with the guest taken away, over the untouched film. Its lasting change compares the last site with the first, each emptied and relaxed. Two of the film's atoms count as bonded up to 0.33 Å over their covalent radii's sum, unless both are Si, Ge, B or P and they share two or more N, O or C neighbours. A bond is listed as broken or made only if their distance also changes by over 0.5 Å, and a metal's contacts with metals, Si or Ge aren't listed.", "mean_barrier_eV": {"r²SCAN": 2.08, "r²SCAN+rVV10": 2.11, "PBEsol": 1.84, "HSE06": 2.01, "DD-PBE0": 2.02}, "methods_spread_percent_of_r²SCAN's": 13, "rates": {"about": "log₁₀ of the rate a second of such a move, from each method's mean barrier, with an assumed prefactor of 10¹³ a second, no field, and the film and the charge unchanged. An error of 0.2 eV is 1.5 powers of ten at 400 °C.", "100 °C": {"r²SCAN": -15.1, "r²SCAN+rVV10": -15.5, "PBEsol": -11.9, "HSE06": -14.1, "DD-PBE0": -14.3, "r²SCAN's_slowest_and_fastest_cells": [-15.2, -15.2]}, "400 °C": {"r²SCAN": -2.6, "r²SCAN+rVV10": -2.8, "PBEsol": -0.8, "HSE06": -2.0, "DD-PBE0": -2.1, "r²SCAN's_slowest_and_fastest_cells": [-2.6, -2.6]}}, "by_cell": {"cell 2": {"search": "14 paths that a learned potential proposed, 146 pulls and 12 bands met 107 sites and 36 converged saddles, in 8,731 force calls, of which the last 3,773 gained little or nothing.", "barrier_eV": {"r²SCAN": 2.08, "r²SCAN+rVV10": 2.11, "PBEsol": 1.84, "HSE06": 2.01, "DD-PBE0": 2.02}, "r²SCAN": {"lowest_site": {"film's_bonds_changed": {"broken": {"Y–O": 9}, "made": {"Y–O": 8}}, "neighbours_Å": "O 1.83, O 1.84, O 2.15, Y 3.08", "guest's_Bader_charge_e": 0.62, "cell's_moment_μB": 2.0, "guest's_Hirshfeld_moment_μB": 1.83, "highest_filled_level": {"over_the_film's_valence_edge_eV": 1.87, "share_on_the_guest": 0.77}, "lowest_empty_level": {"over_the_film's_valence_edge_eV": 3.68, "share_on_the_guest": 0.67}, "film's_strain_energy_eV": 1.09, "atoms_within_3.6_Å_of_the_guest_xyz": "O -1.41 -0.93 0.70; O 0.89 1.37 -0.86; O 1.60 -0.76 1.22; Y -2.60 1.09 0.87; Y 2.89 0.47 -0.50; Y -0.14 -1.53 2.55; Y 0.44 -1.91 -2.37; O 2.42 -1.60 -1.25; O 1.58 2.07 1.94; Y 0.45 3.22 0.31; O -1.94 2.66 -0.57; O -0.24 -0.16 -3.42; Y -2.83 -1.92 -0.83"}, "highest_top": {"distance_from_the_lowest_site_Å": 7.4, "film's_bonds_changed_since_then": {"broken": {"Y–O": 14}, "made": {"Y–O": 13}}, "neighbours_Å": "O 1.76, O 1.79, Y 2.57, Y 3.45", "guest's_Bader_charge_e": 0.61, "cell's_moment_μB": 2.0, "guest's_Hirshfeld_moment_μB": 1.82, "highest_filled_level": {"over_the_film's_valence_edge_eV": 1.19, "share_on_the_guest": 0.73}, "lowest_empty_level": {"over_the_film's_valence_edge_eV": 3.1, "share_on_the_guest": 0.73}, "film's_strain_energy_eV": 2.05, "atoms_within_3.6_Å_of_the_guest_xyz": "O -0.50 1.14 1.24; O 0.75 -0.96 -1.30; Y 1.68 -1.79 0.78; Y -0.67 0.27 -2.62; O -2.27 1.00 -1.26; O 0.25 2.19 -1.77; Y -1.16 2.75 -0.20; O 2.52 0.11 1.72; O -0.31 -2.94 0.79; Y -1.89 0.37 2.71; Y 1.12 1.73 2.65; Y -2.22 -2.62 -0.41; O -2.99 -1.17 1.55; O 2.18 2.69 0.90"}, "hops": [{"top_eV": 1.77, "neighbours_at_the_top_Å": "O 1.99, O 2.11, O 2.26, O 2.35, O 2.42, Y 2.61, Y 2.62", "next_site_eV": 0.51, "neighbours_there_Å": "O 2.03, O 2.04, O 2.24, O 2.37, Y 2.78", "guest_moves_Å": 6.2, "film's_largest_move_Å": 1.2, "lesser_sites_passed": 7}, {"top_eV": 1.13, "neighbours_at_the_top_Å": "O 1.98, O 2.05, O 2.41, O 2.42, Y 2.79, Y 2.79", "next_site_eV": 0.62, "neighbours_there_Å": "O 2.07, O 2.09, O 2.12, O 2.22, O 2.27, Y 2.73, Y 2.87", "guest_moves_Å": 1.8, "film's_largest_move_Å": 0.3}, {"top_eV": 2.08, "neighbours_at_the_top_Å": "O 1.76, O 1.79, Y 2.57, Y 3.45", "next_site_eV": 0.58, "neighbours_there_Å": "O 1.86, O 1.89, O 2.14", "guest_moves_Å": 3.0, "film's_largest_move_Å": 2.2, "lesser_sites_passed": 4}, {"top_eV": 1.78, "neighbours_at_the_top_Å": "O 1.76, O 1.89, O 2.34", "next_site_eV": 0.56, "neighbours_there_Å": "O 1.93, O 1.94, O 2.20, Y 3.15", "guest_moves_Å": 3.7, "film's_largest_move_Å": 2.6, "lesser_sites_passed": 1}, {"top_eV": 1.9, "neighbours_at_the_top_Å": "O 1.77, O 1.80, Y 2.63", "next_site_eV": 0.61, "neighbours_there_Å": "O 2.04, O 2.14, O 2.17, O 2.28, O 2.29, Y 2.81, Y 2.83, Y 2.88", "guest_moves_Å": 4.2, "film's_largest_move_Å": 1.1, "lesser_sites_passed": 3}, {"top_eV": 1.79, "neighbours_at_the_top_Å": "O 1.81, O 1.88, O 2.30, Y 2.61, Y 2.67", "next_site_eV": 0.95, "neighbours_there_Å": "O 1.87, O 1.99, O 2.12, O 2.17, Y 2.77", "guest_moves_Å": 4.0, "film's_largest_move_Å": 1.7, "lesser_sites_passed": 4}], "film's_bonds_changed_at_the_end": {"broken": {"Y–O": 12}, "made": {"Y–O": 15}}, "lasting_change_in_the_film_eV": 0.75}}}, "doubts": ["Some of these results are doubtful; see the notes after them."], "notes_on_the_results": {"doubts": ["At the highest top in cell 2, the program questions the state or energy in HSE06 and DD-PBE0 (changed_orbitals).", "In cell 2 the guest leaves the film damaged, so a lower way probably exists, which may be a collective one.", "In cell 2 a clearly lower chain goes 9.5 Å, so the barrier depends much on the distance that is asked."]}, "run_times": ["further relaxations at one charge, in r²SCAN at the searches' cutoff, in our DFT code (106 atoms): 188 s on one H100.", "a stretch of the search for hops, in r²SCAN at the searches' cutoff, in our DFT code, 2 runs (106 atoms): 1,038 to 1,237 s each on one H100.", "searches for saddles and their ends with a learned potential, and not DFT, 2 runs (106 atoms): 226 to 241 s each on one shared H100.", "saddles from proposed paths, in r²SCAN at the searches' cutoff, in our DFT code (106 atoms): 634 s on one H100.", "bands that could complete a lower chain, in r²SCAN at the searches' cutoff, in our DFT code (106 atoms): 109 s on one H100.", "single points in r²SCAN, with the search for lower states, in our DFT code, 4 runs (105 to 106 atoms): 197 to 1,028 s each on 8 vCPUs (AMD EPYC 9755).", "single points in r²SCAN, then r²SCAN+rVV10, then PBEsol, with the search for lower states, in our DFT code, 3 runs (106 atoms): 409 to 608 s each on 8 vCPUs (AMD EPYC 9755).", "single points in HSE06, then DD-PBE0, with the search for lower states, in our DFT code, 3 runs (106 atoms): 42 to 60 s each on one H100.", "relaxations of the film with the guest taken out, in r²SCAN at the searches' cutoff, in our DFT code (105 atoms): 212 s on 4 vCPUs (AMD EPYC 9755)."]}